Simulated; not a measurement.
{"formula": "Ba8PdPt2In", "space_group": "P2/m", "property": "electric field gradients and quadrupole couplings", "method": {"name": "r²SCAN", "program": "our DFT code", "known_error": "These runs use's own PAW data, which differ from the ground state's."}, "notes": ["The gradients are for atoms at rest. Vzz is the tensor's principal value of largest size. A coupling is the size of eQVzz/h, for the isotope's tabulated quadrupole moment Q (Stone, IAEA, INDC(NDS)-0833, 2021). A site's number counts its element's sites in the structure's order.", "Spin–orbit coupling is left out, which can move the gradients at and beside Pt and In. In our tests it moved some heavy elements' by next to nothing, and Bi's in Bi₂Se₃ by over half.", "At Ba1, Ba2, Ba3, Pd and In, a coarser mesh of k-points may change the gradient by up to a quarter, or by 0.04 × 10²¹ V/m² where it is small.", "We haven't compared a gradient at Pt with measurement, so the known error doesn't cover it."], "caution": "Some of these results are doubtful; see the notes after them.", "values": {"sites": {"Ba1": {"Vzz_1e21_V_per_m2": 6.9, "asymmetry": 0.54, "isotope": "137Ba", "quadrupole_coupling_size_MHz": 39.4, "highest_NQR_line_MHz": 20.6}, "Ba2": {"Vzz_1e21_V_per_m2": 9.3, "asymmetry": 0.04, "isotope": "137Ba", "quadrupole_coupling_size_MHz": 53.1, "highest_NQR_line_MHz": 26.5}, "Ba3": {"Vzz_1e21_V_per_m2": 5.89, "asymmetry": 0.93, "isotope": "137Ba", "quadrupole_coupling_size_MHz": 33.6, "highest_NQR_line_MHz": 19.1}, "Pd": {"Vzz_1e21_V_per_m2": -4.63, "asymmetry": 0.04, "isotope": "105Pd", "quadrupole_coupling_size_MHz": 73.9, "highest_NQR_line_MHz": 22.2}, "Pt": {"Vzz_1e21_V_per_m2": -8.67, "asymmetry": 0.07, "Vzz_axis": "at 90° to its shortest bond (to Ba)"}, "In": {"Vzz_1e21_V_per_m2": 7.85, "asymmetry": 0.94, "isotope": "115In", "quadrupole_coupling_size_MHz": 146, "highest_NQR_line_MHz": 22.6}}}, "structure": {"cell": {"a": 7.651, "b": 9.773, "c": 7.664, "beta": 91.74}, "sites": [["Ba", "2m", 0.3021, 0, 0.6955], ["Ba", "2n", 0.3156, 0.5, 0.6808], ["Ba", "4o", 0.2079, 0.2283, 0.2051], ["Pd", "1a", 0, 0, 0], ["Pt", "2l", 0.5, 0.2452, 0.5], ["In", "1b", 0, 0.5, 0]], "relaxed_in": "r²SCAN", "starting_structure": "a calculated one from the Alexandria database"}, "ground_state": {"method": "r²SCAN", "program": "our DFT code", "energy_above_hull_meV_per_atom": 64, "magnetic_order": "none"}, "notes_on_the_results": {"notes": ["By Löwdin's projections in our DFT code, Pt's d orbitals hold 9.22 electrons, and dxy + dx²−y² − (dxz + dyz)/2 − dz² is −0.03, with z along the axis of Vzz. These counts move charge from anions to cations, so they compare only between sites with like neighbours, and to about 0.03 electron. A positive imbalance makes Vzz more positive, but uneven p orbitals, which aren't counted, often outweigh it.", "The gradient at Pd and Pt is what is left of large parts that cancel. In our repeats of gradients over 0.3 × 10²¹ V/m² that passed our other checks, our DFT code's and VASP's sizes differed by over a quarter at 3 of 36 sites of Pd.", "Where the asymmetry is near 1, Vzz's sign and axis say little.", "The remaining notes are on the crystal's structure and ground state.", "The crystal's structure is within 0.1 Å of space group Cmmm."]}, "run_times": {"this_property": ["Our DFT code, r²SCAN single point with electric field gradients (12 atoms, 350 k-points): 90 s on 4 vCPUs (Intel Xeon).", "Our DFT code, r²SCAN single point with electric field gradients on a coarser k-mesh as a check (12 atoms, 150 k-points): 47 s on 4 vCPUs (Intel Xeon).", "Our DFT code, r²SCAN single point (12 atoms, 150 k-points): 32 s on 16 vCPUs (AMD EPYC).", "Together these used 18 vCPU-minutes."]}}